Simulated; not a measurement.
{"formula": "BaSn2O3", "space_group": "Pnna", "property": "relaxed structure and formation energy", "method": {"name": "r²SCAN", "program": "dft", "known_error": "On oxides and halides in our tests, it missed measured formation enthalpies by 0.07 eV per atom and volumes by 1% on average. Its competing phases and elements may have used any of our builds. Put on one zero, their energies agreed within 0.13 meV per atom in nine of ten, but about one magnetic run in fifty ended in another state."}, "notes": ["A learned potential took the relaxation's first steps, and DFT finished it. No distortion of lower symmetry was looked for, except any that an order of spins or orbitals brings, so the crystal may be unstable against one.", "The values with spin–orbit coupling rest on a further run, with no atom moved. All the others leave it out.", "The hull is built from a list of measured and predicted phases of these elements, in the same method. Most of those were relaxed by a learned potential and then loosely by DFT, which in a few left the potential's cell as it was.", "A label such as O1 counts that element's sites, in the structure's order.", "The formation energy is relative to bcc Ba, grey Sn and O₂ molecules.", "The gap in r²SCAN is typically 20 to 30% too narrow, by our tests."], "values": {"formation_energy_eV_per_atom": -1.952, "energy_above_hull_meV_per_atom": 101, "cohesive_energy_eV_per_atom": 4.8, "band_gap_eV": 1.13, "gap_is_direct": false, "least_direct_gap_eV": 1.49, "density_g_per_cm3": 5.59, "volume_Å3_per_atom": 20.94, "magnetic_order": "none", "formation_energy_with_spin_orbit_eV_per_atom": -1.946, "band_gap_with_spin_orbit_eV": 1.12, "least_direct_gap_with_spin_orbit_eV": 1.49, "dimensions_of_bonding": 3, "is_polar": false, "nearest_neighbours_Å": {"Sn–O": 2.06, "Ba–O": 2.65}, "neighbours": {"Ba": "6 O (2 at 2.65, 2 at 2.74 and 2 at 3.06 Å)", "Sn": "3 O (1 at 2.06 and 2 at 2.09 Å) [distorted SnO₃ trigonal pyramid]", "O1": "2 Sn at 2.06 Å (147° apart) and 2 Ba at 3.06 Å", "O2": "2 Sn at 2.09 Å (99° apart) and 2 Ba at 2.65 and 2.74 Å"}, "shortest_distances_of_other_pairs_Å": {"Sn–Sn": 3.19, "Ba–Sn": 3.85}, "lowest_mixture_of_other_formulas": [{"formula": "BaSnO3", "space_group": "Pm-3m", "share_of_atoms": 0.833, "formation_energy_eV_per_atom": -2.463, "structure_is_from": "the Materials Project"}, {"formula": "Sn", "share_of_atoms": 0.167}], "energy_above_that_mixture_meV_per_atom": 101}, "structure": {"cell": {"a": 11.06, "b": 8.102, "c": 5.609}, "sites": [["Ba", "4d", 0.2363, 0.25, 0.25], ["Sn", "8e", 0.0738, 0.0062, 0.744], ["O", "4d", 0.6259, 0.25, 0.25], ["O", "8e", 0.1045, 0.5218, 0.1219]], "relaxed_in": "r²SCAN", "before_relaxation": {"source": "a calculated one from the Open Quantum Materials Database", "space_group": "Pnna", "cell": {"a": 11.147, "b": 8.091, "c": 5.584}, "sites": [["Ba", "4d", 0.2352, 0.25, 0.25], ["Sn", "8e", 0.0755, 0.0039, 0.7459], ["O", "4d", 0.6334, 0.25, 0.25], ["O", "8e", 0.1041, 0.5241, 0.1264]]}}, "notes_on_the_results": {"notes": ["Through its 6 O, Ba shares edges with 2 Ba and 2 Sn, and corners with 2 Ba (Ba–O–Ba 133°) and 8 Sn. Through its 3 O, Sn shares edges with 1 Ba and 1 Sn, and corners with 4 Ba and 1 Sn (Sn–O–Sn 147°).", "Another structure of this formula, one from OQMD in space group C2/c, lies 17 meV per atom below the crystal. That structure has a formation energy of −1.969 eV per atom and 20.9 Å³ per atom, and is listed with 12 atoms in its primitive cell. On its own mesh of k-points, that structure's gap is 1.4 eV in r²SCAN.", "No moments survive from a start with parallel spins.", "The band gap is indirect, from a point near k = (0, 0, 0.2) to a point near k = (0, 0, 0.48). The least direct gap lies at a point near k = (0, 0, 0.34). Here k is in the reciprocal axes of the conventional cell."]}, "run_times": {"relaxation_and_ground_state": ["The learned potential PET-MAD, first guess at the structure, which DFT may not use (24 atoms): 12 s on 4 vCPUs (AMD EPYC).", "r²SCAN single point, 2 runs (24 atoms): 14 s (12 k-points) and 30 s (16 k-points, spin-polarised) on 4 vCPUs (AMD EPYC).", "r²SCAN single point (24 atoms, 90 k-points): 12 s on 16 vCPUs (AMD EPYC).", "r²SCAN relaxation (24 atoms, 16 k-points, 6 steps): 16 s on 16 vCPUs (AMD EPYC).", "r²SCAN single point with band energies, 2 runs (24 atoms, 16 k-points): 17 s (bands at 60 k-points) and 19 s (bands at 24 k-points) on 16 vCPUs.", "r²SCAN single point with band energies (24 atoms, 16 k-points, bands at 7 k-points): 16 s on 4 vCPUs (AMD EPYC).", "r²SCAN+SOC single point with band energies (24 atoms, 12 k-points, bands at 15 k-points): 28 s on 16 vCPUs (AMD EPYC).", "Together these used 29 vCPU-minutes."]}}